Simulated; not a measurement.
{"formula": "NbIrSn", "space_group": "F-43m", "property": "Bader charges", "method": {"name": "r²SCAN, with Bader's analysis of the density", "program": "our DFT code", "known_error": "In our tests on over 100 crystals, our DFT code's and VASP's mean charges of an element differed by 0.01 e in the median, and by about 0.3 e at most, in perchlorates, where our DFT code's match a calculation with all the electrons."}, "notes": ["A Bader charge is not an oxidation state: in a salt it's usually smaller, and in an alloy it also counts how the atoms share the space.", "Our own script averages the atoms' charges, and gives any maximum of the density on a bond between two like atoms of a non-metal or metalloid to those atoms.", "The values leave out spin–orbit coupling.", "The remaining notes are on the crystal's structure and ground state.", "In an intermetallic compound, boride, carbide or silicide of a transition metal, the gap in r²SCAN can be too wide as well as too narrow."], "structure": {"cell": {"a": 6.202}, "sites": [["Nb", "4a", 0, 0, 0], ["Ir", "4c", 0.25, 0.25, 0.25], ["Sn", "4b", 0.5, 0.5, 0.5]], "relaxed_in": "r²SCAN", "starting_structure": "a calculated one from the Alexandria database"}, "values": {"mean_charges_e": {"Nb": 1.41, "Ir": -1.78, "Sn": 0.38}, "mean_basin_volumes_Å3": {"Nb": 15.1, "Ir": 24.6, "Sn": 20.0}}, "ground_state": {"method": "r²SCAN", "program": "our DFT code", "energy_above_hull_meV_per_atom": 0, "magnetic_order": "none"}, "run_times": {"this_property": ["Our DFT code, r²SCAN single point with Bader charges (3 atoms, 9×9×9 k-mesh): 8 s on 4 vCPUs (AMD EPYC)."]}}